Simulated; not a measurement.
{"formula": "SrRuVO6", "space_group": "P3", "property": "electric field gradients and quadrupole couplings", "method": {"name": "r²SCAN", "program": "dft", "known_error": "In our tests on 74 crystals, none a known magnet or with a U, 83 quadrupole couplings lay typically 10% from the measured ones, but small ones can be far off, and in four salts with nearly degenerate d orbitals Fe's Mössbauer splittings were mostly 1.6 to 3 times too large."}, "notes": ["The gradients are for atoms at rest. Vzz is the tensor's principal value of largest size. A coupling is the size of eQVzz/h, for the isotope's tabulated quadrupole moment Q (Stone, IAEA, INDC(NDS)-0833, 2021). A site's number counts its element's sites in the structure's order.", "The remaining notes are on the crystal's structure and ground state.", "A non-collinear magnetic order, of which none was calculated, may be lower.", "r²SCAN can choose the wrong magnetic order, or give one to a crystal that really has none."], "caution": "The crystal's structure or ground state is in some doubt; see the notes after the results.", "values": {"sites": {"Sr": {"Vzz_1e21_V_per_m2": -4.31, "asymmetry": 0.02, "isotope": "87Sr", "quadrupole_coupling_size_MHz": 31.8, "highest_NQR_line_MHz": 5.3}, "Ru": {"Vzz_1e21_V_per_m2": 1.6, "asymmetry": 0.09, "isotope": "101Ru", "quadrupole_coupling_size_MHz": 17.7, "highest_NQR_line_MHz": 5.31}, "V": {"Vzz_1e21_V_per_m2": 2.89, "asymmetry": 0.01, "Vzz_axis": "along c", "isotope": "51V", "quadrupole_coupling_size_MHz": 3.63, "highest_NQR_line_MHz": 0.779}, "O1": {"Vzz_1e21_V_per_m2": 2.49, "asymmetry": 0.43, "isotope": "17O", "quadrupole_coupling_size_MHz": 1.54, "highest_NQR_line_MHz": 0.448}, "O2": {"Vzz_1e21_V_per_m2": 5.43, "asymmetry": 0.32, "isotope": "17O", "quadrupole_coupling_size_MHz": 3.36, "highest_NQR_line_MHz": 0.989}}}, "structure": {"cell": {"a": 5.094, "c": 5.345}, "sites": [["Sr", "1a", 0, 0, 0], ["Ru", "1b", "1/3", "2/3", 0.4649], ["V", "1c", "2/3", "1/3", 0.528], ["O", "3d", 0.3787, 0.3682, 0.6847], ["O", "3d", 0.3909, 0.0095, 0.2877]], "relaxed_in": "r²SCAN", "starting_structure": "a calculated one from the Alexandria database"}, "ground_state": {"method": "r²SCAN", "program": "dft", "energy_above_hull_meV_per_atom": 63, "magnetic_order": "antiferromagnetic"}, "notes_on_the_results": {"notes": ["Among the atoms of V, Vzz lies along 2 different directions.", "By Löwdin's projections, V's d orbitals hold 3.16 electrons, and dxy + dx²−y² − (dxz + dyz)/2 − dz² is +0.10, with z along the axis of Vzz. These counts move charge from anions to cations, so they compare only between sites with like neighbours, and to about 0.03 electron. A positive imbalance makes Vzz more positive, but uneven p orbitals, which aren't counted, often outweigh it.", "The gradients are those of the magnetic state, whose order, uneven filling of the orbitals or slight distortion can give a site a gradient or an asymmetry that the structure's symmetry forbids. Where it makes a site's atoms differ, the largest is given. Vzz runs from +1.43 to +1.60 at Ru. An NQR line leaves out the hyperfine field of that order, which would split it.", "The remaining notes are on the crystal's structure and ground state.", "Without a U, the gap in r²SCAN of a compound with moments on an open d shell can be several times too narrow.", "The ground state leaves out spin–orbit coupling, which is strong on Ru, and can change or remove the moments, and with them the order and any gap."]}, "run_times": {"this_property": ["r²SCAN single point with electric field gradients (36 atoms, 128 k-points, spin-polarised): 3.8 min on 16 vCPUs (AMD EPYC).", "r²SCAN single point (36 atoms, 128 k-points, spin-polarised): 3.9 min on 16 vCPUs (AMD EPYC).", "Together these used 2.0 vCPU-hours."]}}